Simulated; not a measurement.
{"formula": "NaCa2PuF8", "space_group": "I4/mmm", "property": "magnetic ground state among collinear orders", "method": {"name": "r²SCAN+U (U = 1 eV on Pu)", "program": "dft", "known_error": "Our tests don't give its error for the magnetic order of a compound of Np or Pu, and it can choose the wrong order, or give one to a crystal that really has none."}, "notes": ["The moments are spins alone, and a site's is that within a sphere whose radius is about 0.4 of its atom's shortest bond.", "The values with spin–orbit coupling rest on a further run, with no atom moved and the spins started along c. All the others leave it out. A small change in an actinide's spin doesn't show that the coupling matters little.", "The moments on plutonium are the spins alone, without the orbital moment, which opposes the spin and is usually as large or larger. The real moments on plutonium, and their order, may be quite different, or they may vanish. With five 5f electrons plutonium's real moment is about 1 μB at most, and with six it is zero, so a larger spin here doesn't mean a larger real moment.", "With spin–orbit coupling a gap in r²SCAN+U is usually too narrow, so it needn't be nearer the real one than the gap without."], "caution": "Some of these results are doubtful; see the notes after them.", "structure": {"cell": {"a": 5.495, "c": 11.047}, "sites": [["Na", "2a", 0, 0, 0], ["Ca", "4d", 0, 0.5, 0.25], ["Pu", "2b", 0, 0, 0.5], ["F", "16m", 0.2463, 0.2463, 0.3721]], "relaxed_in": "r²SCAN+U (U = 1 eV on Pu)", "starting_structure": "a calculated one, made by putting other elements into a structure from the Materials Project or the Crystallography Open Database and relaxing it with the learned potential PET-OMat"}, "values": {"magnetic_order": "ferromagnetic", "kind_of_order_is_decided_in_this_method": false, "net_moment_μB_per_formula_unit": 5.0, "magnetisation_T": 0.35, "site_moments_μB": {"Pu": 4.45}, "with_spin_orbit": {"sizes_of_spin_moments_μB": {"Pu": 4.3}, "net_spin_moment_μB_per_formula_unit": 4.85}, "without_it_on_the_same_k_points": {"sizes_of_spin_moments_μB": {"Pu": 4.45}, "net_spin_moment_μB_per_formula_unit": 5.0}, "list_of_orders": [{"order": "spins opposed in all of the Pu–Pu pairs at 5.49 Å and all at 6.72 Å", "energy_meV_per_magnetic_atom": -0.3}, {"order": "parallel spins", "energy_meV_per_magnetic_atom": 0}, {"order": "spins opposed in all of the Pu–Pu pairs at 5.49 Å and none at 6.72 Å", "energy_meV_per_magnetic_atom": 0.1}, {"order": "spins opposed in half of the Pu–Pu pairs at 5.49 Å and all at 6.72 Å", "energy_meV_per_magnetic_atom": 0.1}]}, "ground_state": {"method": "r²SCAN+U", "program": "dft", "energy_above_hull_meV_per_atom": 6}, "notes_on_the_results": {"notes": ["By their coarse meshes of k-points, the list's energies can be several meV off.", "The lowest orders that were compared lie within 1 meV per magnetic atom of each other, so in this method the crystal would order only below about 10 K, if at all, unless other pairs of spins couple more strongly.", "The magnetic order is undecided, since the lowest states are too close to rank with confidence. One of them has opposed spins and no net moment, and the values are for another.", "No state is clearly lower than this one, of those found from six collinear starts. The list's distances and energies, per Pu, are from rougher runs with fewer k-points, on the structure relaxed from parallel spins. With the full k-points, and relaxed only where that promised a gain, the best other state lies 0.1 meV per Pu lower. That is so slight that parallel spins are shown by convention. The list leaves out further states, from +0.2 up.", "An order of the f orbitals strains the crystal by up to 0.6% and shifts atoms by up to 0.02 Å, which is averaged out in the structure that is given. Before that averaging, Pu has 8 F (2 at 2.35, 2 at 2.38 and 4 at 2.39 Å).", "The electrons with a U may settle in several states, and this is the lowest that a search found in this cell. The orbitals with a U have less symmetry than the starting structure, and the atoms were free to follow. A run that starts from free atoms' orbitals, with high parallel spins, ends instead in a metal. That lies 38 meV per atom above the lowest state that a search of the orbitals finds, with both on a starting guess that a learned potential had relaxed and DFT hadn't."]}}